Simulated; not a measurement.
{"property": "formation energy and charge levels of a defect in a 2D semiconductor or insulator", "host": "monolayer PtS₂ (1T)", "formula": "PtS2", "defect": "an adatom of Hf", "symbol": "Hf_ad", "series": ["Adatoms on monolayer PtS₂, with what is put in changing", "Monolayers with Hf as an adatom, with the host changing"], "method": "Plane-wave PAW DFT in our DFT code, on a free-standing monolayer that repeats only in its plane, with no symmetry and no vibrations. r²SCAN+rVV10 made 106 rough relaxations in a cell of 36 sites at one k-point, from different sites, remade bonds, random moves and net spins, and from the lowest neutral shapes among 120 relaxations in a learned potential. The search had no starts from the learned potential PET-MAD. In 3,051 other cases its starts gave a neutral form over 0.1 eV (4% of a typical gap) below the other first starts' in 1.0%, and such a form of another defect in 2.4%. That test covered only neutral states. r²SCAN+rVV10 relaxed the lowest few at each charge in the main cell of 75 sites at Γ, and HSE06, which has no dispersion here, relaxed the lowest few of those, and each charge's shape at the next. r²SCAN+rVV10 also tried HSE06's lowest. rev-vdW-DF2 relaxed only r²SCAN+rVV10's lowest, or failing that HSE06's. Each of these three functionals has its own lattice, which is held. Forces were brought under 0.025 eV/Å. The charges from −2 to +2 were tried. The screened hybrid is a single point on HSE06's structure. It is r²SCAN with a share of exact exchange that follows the sheet's calculated screening, from 7% at short range to 100% at long range. Spin–orbit coupling is only in the values that name it, which are single points with any moment along the normal. Each listed charge's lowest state in the main cell was tested by our DFT code's search for lower electronic states. A charged cell is corrected to a lone defect by our own form of the dielectric-slab correction (after Komsa and others, Phys. Rev. X 4, 031044), with r²SCAN+rVV10's static polarisabilities and the far atoms' potentials. The large cell has 192 sites.", "lab_check_and_known_error": "This kind missed its lab check for levels, sites and ionisation energies, and passed it for the type of doping. The levels were measured by tunnelling in Mo and W dichalcogenides on substrates, while these sheets are free, and are themselves uncertain by 0.1 to 0.35 eV. With spin–orbit shifts added, HSE06's one-electron levels missed 21 measured depths by 0.30 eV on average (14% of the gap, against a mark of 10%), mostly by being shallower, and ordered 87% of clearly different pairs rightly. Its charge transition levels missed 12 by 0.29 eV (15%), the screened hybrid's by 0.27 (14%), and both ordered only 55% rightly. HSE06 had the measured type of doping in 24 of 26 cases, and the site, shape or spin in 10 of 14, some of them measured on thicker crystals, and two hosts' ionisation energies missed by 3% on average. Before doubtful measurements were set aside those were 25 of 29, 10 of 15 and, for three hosts, 6%. No formation energy was checked against a measurement. In r²SCAN+rVV10, and mostly in Mo and W dichalcogenides, a cell about twice as large moved formation energies and levels by 0.02 eV on average (under 1% of the mean energy or gap), though a shallow carrier's can move by 0.2. In that functional VASP repeated 49 formation energies to 0.02 eV on average (0.7% of their mean size), and 99 levels to under 0.01 eV (0.3% of the gap). In 59 cases from across this kind, a search with three times the starts found an HSE06 state that was over 0.1 eV lower (4% of a typical gap) at 10 of 195 charges, by up to 0.85 eV, though at none in a Mo or W dichalcogenide.", "definitions": "A defect counts as named while its guests stay near their sites and no other atom leaves its own by most of a bond. Other defects of the same atoms, such as swaps, weren't searched in full. Charge transition levels are thermodynamic, between the lowest shapes and spins found at each charge, and include the weakly screened energy of charging a sheet in vacuum. Of the band gaps, only the screened hybrid's and G₀W₀'s have that energy too, so a level just beyond another method's edge (a negative depth) can be inside a free sheet's gap. The screened hybrid's depths can be a few tenths of an eV too large, as its gap is mostly wider than G₀W₀'s and lacks spin–orbit coupling. A substrate or a dielectric would narrow the gap, and make donors and acceptors shallower. A carrier spreads over the cell if its mean weight on the outer half of the atoms is over 60% of that on all. A charge that is only such a carrier isn't counted, and a method that doesn't hold a charge has no value for its levels. A defect that is positive at mid-gap acts as a donor, and one that is negative as an acceptor, while a neutral one may still be a deep trap. There two charges are given where a level lies within 0.1 eV, and a neutral defect's spread carrier counts as given up. The screening length is 2π times the in-plane polarisability. One-electron levels are Kohn–Sham eigenvalues above that method's valence band, aligned by the far atoms with no charge correction. They're among the ten bands on either side of the last filled one, less those that spread over the cell. Without spin or spin–orbit coupling each holds two electrons. HSE06's solid reservoirs have r²SCAN+rVV10's cells, which are scaled to its own minimum unless they hold layers, chains or molecules. In a limit that is rich in one of the host's elements, the monolayer sets the other's, and no further compound is considered. A method in which the monolayer is unstable against its elements has no such limits. Heights count from the bent sheet, and nearest atoms are in Å from the defect's middle, with z along the normal. Moments are Hirshfeld's. A small v is a vacancy.", "notes": ["HSE06 suits metals poorly, so its formation energies that rest on metallic Pt are less sure, though the levels don't rest on that. In HSE06, r²SCAN+rVV10 and rev-vdW-DF2 that metal has a cohesion of about 4.9, 6.1 and 5.9 eV an atom.", "In HSE06 and r²SCAN+rVV10 neutral Hf_ad is metastable, since the same atoms are lower as another defect, which is described at the end. No barrier between them was calculated, and no other neutral value is of that form.", "Hf_ad(+2) fits the model of its charge poorly, so its correction is less sure.", "Hf_ad(-1) fits the model of its charge poorly, so its correction is less sure.", "At the charge -1, r²SCAN+rVV10's lowest state has its carrier too far from the defect to count, and the one that would count has another shape than HSE06's, so that method's values and those of the runs that start from it are left out.", "At the charge -2, HSE06 didn't hold a further electron at the defect.", "In the screened hybrid the charge +2 is stable over less than 0.15 eV, which is within the method's error."], "host_values": {"lattice_constants_Å": {"HSE06": [3.525], "r²SCAN+rVV10": [3.524], "rev-vdW-DF2": [3.551]}, "bonds_in_HSE06_Å": {"Pt–S": [2.38]}, "band_gap_eV": {"HSE06": 2.69, "screened hybrid": 3.16, "r²SCAN+rVV10": 2.06, "rev-vdW-DF2": 1.76, "r²SCAN+rVV10 with spin–orbit coupling": 2.02, "G₀W₀ from r²SCAN, on HSE06's structure": 3.03}, "valence_band_from_the_vacuum_eV": {"HSE06": -7.02, "screened hybrid": -7.26, "r²SCAN+rVV10": -6.68, "rev-vdW-DF2": -6.56, "r²SCAN+rVV10 with spin–orbit coupling": -6.6}, "static_screening_length_in_r²SCAN+rVV10_Å": 37.1, "carriers_trapped_by_the_perfect_sheet": {"about": "In the same cells and methods, the sheet with no defect was searched for a pair of holes or of electrons that traps itself, from joined atoms and broken bonds, and in HSE06 for a single carrier, from a few distortions. A positive depth means that they are lower trapped than in the band, and a negative one that the state is metastable. No barrier to trapping was calculated, and none of this was checked against a measurement.", "states": [{"carriers": "an electron", "structure_in_HSE06": "No bond is made or broken. The largest moment is 0.37 μB, on Pt.", "transition": "(0/-1)", "below_the_conduction_band_eV": {"HSE06": -0.29, "screened hybrid": 0.0}}, {"carriers": "a hole", "structure_in_HSE06": "No bond is made or broken. The largest moment is 0.27 μB, on S.", "transition": "(+1/0)", "above_the_valence_band_eV": {"HSE06": -0.38}}]}, "formation_energy_eV_per_formula_unit": {"HSE06": -1.43, "r²SCAN+rVV10": -1.1, "rev-vdW-DF2": -0.99}}, "formation_energy_when_neutral_eV": {"caution": "Some of these results are doubtful; see the notes after them.", "from hcp Hf": {"HSE06": -0.11, "r²SCAN+rVV10": -0.09, "rev-vdW-DF2": -0.01, "r²SCAN+rVV10 in the large cell": -0.08}, "notes_on_the_results": {"caution": ["In HSE06 the neutral adatom has moved one of the sheet's atoms 1.6 Å off its site, so this isn't a plain adatom's value. At the charge 0 the same atoms were 1.7 eV lower as another defect, in HSE06, which isn't counted."]}}, "energy_released_as_the_free_neutral_atom_joins_the_sheet_eV": {"HSE06": 6.22, "r²SCAN+rVV10": 6.77, "rev-vdW-DF2": 6.49, "r²SCAN+rVV10 in the large cell": 6.76}, "charge_with_the_Fermi_level_at_mid_gap": {"HSE06": "0", "screened hybrid": "0"}, "charges_stable_within_the_gap": {"HSE06": [1, 0, -1], "screened hybrid": [2, 1, 0, -1]}, "charge_transition_levels": [{"transition": "(+2/+1)", "caution": "Some of these results are doubtful; see the notes after them.", "from_the_vacuum_eV": {"HSE06": -7.11, "screened hybrid": -7.2, "r²SCAN+rVV10": -7.16, "rev-vdW-DF2": -7.15, "r²SCAN+rVV10 with spin–orbit coupling": -7.18, "r²SCAN+rVV10 in the large cell": -7.12}, "above_the_valence_band_eV": {"HSE06": -0.09, "screened hybrid": 0.07, "r²SCAN+rVV10": -0.48, "rev-vdW-DF2": -0.59, "r²SCAN+rVV10 with spin–orbit coupling": -0.58, "r²SCAN+rVV10 in the large cell": -0.44}, "below_the_conduction_band_eV": {"HSE06": 2.78, "screened hybrid": 3.09, "r²SCAN+rVV10": 2.55, "rev-vdW-DF2": 2.35, "r²SCAN+rVV10 with spin–orbit coupling": 2.6, "r²SCAN+rVV10 in the large cell": 2.51}, "notes_on_the_results": {"caution": ["At the charge +2 the same atoms were 2.0 eV lower as another defect, in r²SCAN+rVV10's rough search, which isn't counted. At the charge +1 the same atoms were 2.4 eV lower as another defect, in r²SCAN+rVV10's rough search, which isn't counted."]}}, {"transition": "(+1/0)", "caution": "Some of these results are doubtful; see the notes after them.", "from_the_vacuum_eV": {"HSE06": -6.54, "screened hybrid": -6.51, "r²SCAN+rVV10": -6.44, "rev-vdW-DF2": -6.41, "r²SCAN+rVV10 with spin–orbit coupling": -6.42, "r²SCAN+rVV10 in the large cell": -6.46}, "above_the_valence_band_eV": {"HSE06": 0.48, "screened hybrid": 0.76, "r²SCAN+rVV10": 0.24, "rev-vdW-DF2": 0.15, "r²SCAN+rVV10 with spin–orbit coupling": 0.18, "r²SCAN+rVV10 in the large cell": 0.21}, "below_the_conduction_band_eV": {"HSE06": 2.21, "screened hybrid": 2.4, "r²SCAN+rVV10": 1.82, "rev-vdW-DF2": 1.61, "r²SCAN+rVV10 with spin–orbit coupling": 1.84, "r²SCAN+rVV10 in the large cell": 1.85}, "notes_on_the_results": {"caution": ["In HSE06 the neutral adatom has moved one of the sheet's atoms 1.6 Å off its site, so this isn't a plain adatom's value. At the charge +1 the same atoms were 2.4 eV lower as another defect, in r²SCAN+rVV10's rough search, which isn't counted. At the charge 0 the same atoms were 1.7 eV lower as another defect, in HSE06, which isn't counted."]}}, {"transition": "(0/-1)", "caution": "Some of these results are doubtful; see the notes after them.", "from_the_vacuum_eV": {"HSE06": -4.61, "screened hybrid": -4.64}, "above_the_valence_band_eV": {"HSE06": 2.41, "screened hybrid": 2.63}, "below_the_conduction_band_eV": {"HSE06": 0.28, "screened hybrid": 0.53}, "notes_on_the_results": {"caution": ["In HSE06 the neutral adatom has moved one of the sheet's atoms 1.6 Å off its site, so this isn't a plain adatom's value. At the charge 0 the same atoms were 1.7 eV lower as another defect, in HSE06, which isn't counted. At the charge -1 the same atoms were 2.2 eV lower as another defect, in r²SCAN+rVV10's rough search, which isn't counted."]}}], "agreement_of_the_methods": "HSE06, r²SCAN+rVV10 and rev-vdW-DF2 all put the formation energy from the elements within 0.15 eV of zero. HSE06 and screened hybrid agree on its charge at mid-gap. From the vacuum, the 4 functionals' (+2/+1) levels span 0.09 eV, or 3% of HSE06's gap. From the vacuum, the 4 functionals' (+1/0) levels span 0.13 eV, or 5% of HSE06's gap. From the vacuum, the 2 functionals' (0/-1) levels span 0.03 eV, or 1% of HSE06's gap.", "states": [{"charge": 2, "method": "HSE06", "net_spin_μB": 0, "structure": "One S lies 0.55 Å outwards and 0.83 Å sideways from a site of S, with 1 Hf at 2.38 Å and 2 Pt at 2.41 and 2.46 Å. From it, that site's other neighbours are 1 Pt at 3.56 Å. One Hf lies 0.49 Å beyond the sheet's outer plane of atoms, in a hollow, with 4 S at 2.38, 2.41, 2.47 and 2.65 Å and 3 Pt at 2.57, 2.75 and 2.92 Å. The sheet bends by 0.3 Å across the cell.", "Bader_charges_e": ["S -0.60", "Hf +2.11"], "one_electron_levels_in_the_gap_eV": {"HSE06": ["0.65: filled, 66% on S, 28% on Pt, 6% on Hf", "1.89: empty, 57% on S, 38% on Pt, 5% on Hf", "2.06: empty, 52% on S, 35% on Pt, 13% on Hf", "2.25: empty, 54% on S, 35% on Pt, 11% on Hf", "2.28: empty, 55% on S, 36% on Pt, 9% on Hf", "2.48: empty, 52% on S, 37% on Pt, 11% on Hf", "2.51: empty, 58% on S, 35% on Pt, 7% on Hf", "2.61: empty, 61% on S, 37% on Pt"], "r²SCAN+rVV10 with spin–orbit coupling": ["0.56 (×2): filled", "1.22 (×2): empty", "1.38 (×2): empty", "1.52 (×2): empty", "1.63 (×2): empty", "1.73 (×2): empty", "1.79 (×2): empty", "1.87 (×2): empty"]}, "charge_correction_eV": 3.51, "nearest_atoms": ["S -0.43 -1.11 2.03", "Hf 0.43 1.11 2.00", "Pt 0.17 -2.69 0.31", "Pt -1.70 0.29 0.47", "S 2.24 2.66 1.60", "Pt 2.20 0.48 0.24", "S -1.59 2.51 1.78", "S 0.20 1.35 -0.63", "S 1.92 -1.52 -0.83", "Pt 0.26 3.52 0.36", "S -1.58 -1.59 -0.91", "S -1.63 -3.83 1.36", "S -3.53 -0.73 1.46", "S 2.00 -3.71 1.40"], "next_states_found": [{"higher_by_eV": {"HSE06": 0.06}, "net_spin_μB": 0, "structure": "One Hf lies 0.51 Å beyond the sheet's outer plane of atoms, in line with a site of S on the sheet's far side along the normal, with 4 S at 2.41 (×3) and 2.56 Å and 3 Pt at 2.73 and 2.77 (×2) Å. Of the host's atoms, these have drawn apart: Pt–S from 2.38 to 3.28 Å (×2). The sheet bends by 0.3 Å across the cell. Its moments are opposed (a broken-symmetry state), so this isn't a true gap between multiplets."}, {"higher_by_eV": {"HSE06": 0.15}, "net_spin_μB": 2, "structure": "One S lies 1.14 Å outwards and 0.76 Å sideways from a site of S, with 1 Hf at 2.30 Å and 1 Pt at 2.50 Å. From it, that site's other neighbours are 2 Pt at 3.57 Å. One Hf lies 0.42 Å beyond the sheet's outer plane of atoms, in a hollow, with 4 S at 2.30, 2.52 (×2) and 2.82 Å and 3 Pt at 2.60 (×2) and 3.11 Å. The sheet bends by 0.2 Å across the cell."}]}, {"charge": 1, "method": "HSE06", "net_spin_μB": 1, "structure": "One S lies 1.25 Å outwards and 0.87 Å sideways from a site of S, with 1 Hf at 2.29 Å and 1 Pt at 2.51 Å. From it, that site's other neighbours are 2 Pt at 3.72 and 3.77 Å. One Hf lies 0.38 Å outwards and 1.23 Å sideways from a site of S, with 4 S at 2.29, 2.58, 2.62 and 2.91 Å and 4 Pt at 2.51, 2.60, 3.26 and 3.55 Å. The sheet bends by 0.2 Å across the cell.", "largest_moments_μB": ["S 0.42", "Pt 0.21", "Hf 0.08"], "Bader_charges_e": ["S -0.78", "Hf +2.08"], "one_electron_levels_in_the_gap_eV": {"HSE06": ["0.07: up, filled, 73% on S, 25% on Pt", "0.63: up, filled, 67% on S, 26% on Pt, 7% on Hf", "2.35: up, empty, 56% on S, 37% on Pt, 7% on Hf", "2.68: up, empty, 58% on S, 39% on Pt", "0.63: down, filled, 67% on S, 26% on Pt, 7% on Hf", "1.22: down, empty, 60% on S, 31% on Pt, 9% on Hf", "2.36: down, empty, 56% on S, 37% on Pt, 7% on Hf"], "r²SCAN+rVV10 with spin–orbit coupling": ["0.14: filled", "0.45: filled", "0.52: filled", "0.63: empty", "1.66 (×2): empty", "1.86: empty", "1.92 (×2): empty", "1.96 (×2): empty", "2.00 (×2): empty"]}, "charge_correction_eV": 0.86, "nearest_atoms": ["S -0.03 -0.99 2.61", "Hf 0.04 1.11 1.69", "Pt -0.02 -2.20 0.41", "Pt -1.92 0.86 0.01", "Pt 1.87 0.93 -0.02", "S 1.78 2.98 1.35", "S -1.82 2.93 1.35", "S -0.04 1.85 -1.12", "S 1.65 -1.16 -0.93", "S -1.72 -1.20 -0.97", "S 1.83 -3.26 1.42", "S -1.88 -3.28 1.42", "Pt -0.02 3.94 0.07", "S -3.61 -0.11 1.28", "S 3.58 -0.05 1.24"], "next_states_found": [{"higher_by_eV": {"HSE06": 0.14}, "net_spin_μB": 1, "structure": "One Hf lies 0.41 Å beyond the sheet's outer plane of atoms, in line with a site of S on the sheet's far side along the normal, with 4 S at 2.42 (×2), 2.47 and 2.55 Å and 3 Pt at 2.63, 2.72 and 2.83 Å. Of the host's atoms, these have drawn apart: Pt–S from 2.38 to 3.21 Å and Pt–S from 2.38 to 3.48 Å. The sheet bends by 0.3 Å across the cell."}]}, {"charge": 0, "method": "HSE06", "net_spin_μB": 0, "structure": "One S lies 1.30 Å outwards and 0.94 Å sideways from a site of S, with 1 Hf at 2.29 Å and 1 Pt at 2.53 Å. From it, that site's other neighbours are 2 Pt at 3.83 Å. One Hf lies 0.36 Å outwards and 1.12 Å sideways from a site of S, with 4 S at 2.29, 2.67 (×2) and 2.97 Å and 4 Pt at 2.52 (×2), 3.38 and 3.46 Å. The sheet bends by 0.2 Å across the cell.", "Bader_charges_e": ["S -0.82", "Hf +2.05"], "one_electron_levels_in_the_gap_eV": {"HSE06": ["0.04: filled, 81% on S, 18% on Pt", "0.62 (×2): filled, 68% on S, 25% on Pt, 7% on Hf"], "r²SCAN+rVV10 with spin–orbit coupling": ["0.08 (×2): filled", "0.52 (×2): filled", "0.60 (×2): filled", "2.01 (×2): empty"]}, "nearest_atoms": ["S 0.00 -1.00 2.65", "Hf 0.00 1.06 1.65", "Pt 0.00 -2.16 0.40", "Pt -1.87 0.98 -0.04", "Pt 1.87 0.98 -0.04", "S 1.77 3.02 1.28", "S -1.77 3.02 1.28", "S -1.67 -1.13 -0.95", "S 1.67 -1.13 -0.95", "S 0.00 1.92 -1.19", "S -1.86 -3.22 1.42", "S 1.86 -3.22 1.42", "Pt 0.00 4.01 0.00", "S 3.58 0.00 1.24", "S -3.58 0.00 1.24"], "next_states_found": [{"higher_by_eV": {"HSE06": 0.0}, "net_spin_μB": 0, "structure": "One S lies 1.10 Å outwards and 0.77 Å sideways from a site of S, with 1 Hf at 2.33 Å and 1 Pt at 2.46 Å. From it, that site's other neighbours are 2 Pt at 3.66 and 4.04 Å. One Hf lies 0.09 Å inwards and 1.31 Å sideways from a site of S, with 5 S at 2.33, 2.54, 2.67, 2.84 and 3.13 Å and 4 Pt at 2.58, 2.60, 3.12 and 3.50 Å. Of the host's atoms, these have drawn apart: Pt–S from 2.38 to 3.59 Å. The sheet bends by 0.2 Å across the cell."}]}, {"charge": -1, "method": "HSE06", "net_spin_μB": 1, "structure": "One S lies 1.35 Å outwards and 1.00 Å sideways from a site of S, with 1 Hf at 2.31 Å and 1 Pt at 2.54 Å. From it, that site's other neighbours are 2 Pt at 3.84 and 3.92 Å. One Hf lies 0.38 Å outwards and 1.08 Å sideways from a site of S, with 4 S at 2.31, 2.52, 2.70 and 2.95 Å and 4 Pt at 2.52, 2.54, 3.38 and 3.42 Å. Of the host's atoms, these have drawn apart: Pt–S from 2.38 to 2.88 Å. The sheet bends by 0.2 Å across the cell.", "largest_moments_μB": ["Pt 0.42", "S 0.31", "S 0.05"], "Bader_charges_e": ["S -0.86", "Hf +2.06"], "one_electron_levels_in_the_gap_eV": {"HSE06": ["0.07: up, filled, 72% on S, 27% on Pt", "0.61: up, filled, 68% on S, 26% on Pt, 6% on Hf", "0.77: up, filled, 63% on S, 29% on Pt, 8% on Hf", "0.10: down, filled, 71% on S, 27% on Pt", "0.61: down, filled, 68% on S, 26% on Pt, 6% on Hf", "0.82: down, filled, 63% on S, 29% on Pt, 9% on Hf"]}, "charge_correction_eV": 0.77, "nearest_atoms": ["S 0.03 -1.02 2.77", "Hf -0.05 1.05 1.75", "Pt 0.02 -2.13 0.49", "Pt 1.88 1.03 0.11", "Pt -1.88 1.00 0.01", "S 1.57 2.97 1.60", "S -1.83 3.03 1.35", "S 1.69 -1.06 -0.84", "S -1.64 -1.10 -0.89", "S 0.02 1.95 -1.06", "S 1.88 -3.19 1.49", "S -1.87 -3.19 1.47", "Pt -0.01 4.02 0.14", "S 3.63 0.05 1.31", "S -3.60 0.02 1.26"], "next_states_found": [{"higher_by_eV": {"HSE06": 0.59}, "net_spin_μB": 1, "structure": "One S lies 0.85 Å outwards and 0.76 Å sideways from a site of S, with 1 Hf at 2.37 Å and 1 Pt at 2.44 Å. From it, that site's other neighbours are 2 Pt at 2.90 and 3.56 Å. One Hf lies 0.46 Å beyond the sheet's outer plane of atoms, in line with a site of S on the sheet's far side along the normal, with 4 S at 2.37, 2.45, 2.49 and 2.54 Å and 3 Pt at 2.71 Å. Of the host's atoms, these have drawn apart: Pt–S from 2.38 to 2.84 Å and Pt–S from 2.38 to 3.42 Å. The sheet bends by 0.4 Å across the cell."}]}], "lowest_neutral_shapes_of_the_search": [{"method": "r²SCAN+rVV10, roughly, in the small cell", "above_the_lowest_eV": 0.0, "net_spin_μB": 0, "structure": "One S lies 1.30 Å outwards and 0.95 Å sideways from a site of S, with 1 Hf at 2.29 Å and 1 Pt at 2.56 Å. From it, that site's other neighbours are 2 Pt at 3.83 Å. One Hf lies 0.35 Å outwards and 1.11 Å sideways from a site of S, with 4 S at 2.29, 2.65 (×2) and 3.01 Å and 4 Pt at 2.51 (×2), 3.37 and 3.46 Å."}, {"method": "r²SCAN+rVV10, roughly, in the small cell", "above_the_lowest_eV": 0.18, "net_spin_μB": 0, "structure": "One S lies 1.07 Å outwards and 0.77 Å sideways from a site of S, with 1 Hf at 2.33 Å and 1 Pt at 2.48 Å. From it, that site's other neighbours are 1 Pt at 3.63 Å. One Pt lies 1.00 Å along the normal and 0.39 Å sideways from a site of Pt, with 4 S at 2.25, 2.29, 2.43 and 2.47 Å and 1 Hf at 2.56 Å. From it, that site's other neighbours are 1 S at 3.58 Å. One Hf lies 0.20 Å inwards and 1.28 Å sideways from a site of S, with 5 S at 2.33, 2.52, 2.76, 2.96 and 3.01 Å and 4 Pt at 2.56, 2.61, 3.17 and 3.43 Å. Those two sites are 2.39 Å apart."}, {"method": "r²SCAN+rVV10, roughly, in the small cell", "above_the_lowest_eV": 0.98, "net_spin_μB": 0, "structure": "One Hf lies 0.38 Å beyond the sheet's outer plane of atoms, in line with a site of S on the sheet's far side along the normal, with 4 S at 2.41, 2.46 (×2) and 2.55 Å and 3 Pt at 2.66, 2.68 and 2.70 Å. Of the host's atoms, these have drawn apart: Pt–S from 2.39 to 3.36 Å and Pt–S from 2.39 to 3.41 Å."}], "the_same_neutral_atoms_as_another_defect": {"lower_by_eV": {"HSE06": 1.72, "r²SCAN+rVV10": 1.69}, "method": "HSE06", "net_spin_μB": 0, "structure": "One Pt lies 1.94 Å along the normal and 0.85 Å sideways from a site of Pt, with 2 S at 2.25 Å and 1 Hf at 2.50 Å. From it, that site's other neighbours are 4 S at 3.18, 3.43 and 4.39 (×2) Å. One Hf lies 0.27 Å along the normal and 0.28 Å sideways from a site of Pt, with 6 S at 2.44 (×2), 2.51, 2.57 and 3.24 (×2) Å and 5 Pt at 2.50, 3.32 (×2) and 3.58 (×2) Å."}, "run_times": ["r²SCAN+rVV10 single point in our DFT code (36 atoms): 13 s on 4 vCPUs (AMD EPYC).", "r²SCAN+rVV10 rough relaxations of the search, up to eight in turn, in our DFT code, 19 runs (37 atoms): 48 to 3,617 s each on 4 vCPUs (AMD EPYC, AMD EPYC 9755).", "relaxations with a learned potential, and not DFT (37 atoms): 22 s on one shared H100.", "r²SCAN+rVV10 single point in our DFT code, 6 runs (75 to 76 atoms): 23 to 168 s each on 16 vCPUs (AMD EPYC, AMD EPYC 9755, Intel Xeon 6975P-C).", "r²SCAN+rVV10 relaxation in our DFT code, 16 runs (76 atoms): 38 to 272 s each on 16 vCPUs (AMD EPYC, AMD EPYC 9755, AMD EPYC 9845).", "HSE06 single point in our DFT code (75 atoms): 12 s on one H200.", "HSE06 relaxation in our DFT code, 16 runs (76 atoms): 11 to 19 s each on one H100.", "HSE06 relaxation in our DFT code, 3 runs (76 atoms): 15 to 38 s each on one H200.", "r²SCAN+rVV10 search for a lower electronic state in our DFT code, 7 runs (76 atoms): 187 to 244 s each on 16 vCPUs (AMD EPYC 9755).", "HSE06 search for a lower electronic state in our DFT code, 7 runs (76 atoms): 22 to 32 s each on one H100.", "screened hybrid single point in our DFT code (75 atoms): 20 s on one H200.", "screened hybrid single point with a search for a lower electronic state in our DFT code, 4 runs (76 atoms): 35 to 70 s each on one H100.", "rev-vdW-DF2 single point in our DFT code (75 atoms): 12 s on 16 vCPUs (AMD EPYC).", "rev-vdW-DF2 relaxation with a search for a lower electronic state in our DFT code, 4 runs (76 atoms): 55 to 188 s each on 16 vCPUs (AMD EPYC 9755).", "r²SCAN+rVV10 spin–orbit single point in our DFT code (75 atoms): 12 s on one H200.", "r²SCAN+rVV10 spin–orbit single point with a search for a lower electronic state in our DFT code, 4 runs (76 atoms): 18 to 32 s each on one H100.", "r²SCAN+rVV10 single point in our DFT code (192 atoms): 13 s on one H200.", "r²SCAN+rVV10 relaxation in our DFT code, 4 runs (193 atoms): 19 to 44 s each on one H100."]}